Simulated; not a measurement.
{"formula": "LaPt5", "space_group": "P6/mmm", "property": "plasma frequency and Fermi velocity", "method": {"name": "r²SCAN", "program": "The DFT code and BoltzTraP2 26.3.1", "known_error": "In our tests on 28 metals, its plasma frequencies missed the measured ones by 13% in the median and were mostly too high, most of all in the magnets Fe and FeSn, at 1.7 and 2.6 times the measured."}, "notes": ["BoltzTraP2 interpolated the bands from 976 irreducible k-points. The sums over the Fermi surface are at 300 K, without spin–orbit coupling. The plasma frequency is Drude's, unscreened. All electrons are taken to have one mean free path λ, which isn't calculated. Correlations that make electrons heavier are left out."], "structure": {"cell": {"a": 5.419, "c": 4.405}, "sites": [["La", "1a", 0, 0, 0], ["Pt", "2c", "1/3", "2/3", 0], ["Pt", "3g", 0.5, 0, 0.5]], "relaxed_in": "r²SCAN", "starting_structure": "a measured one from the Crystallography Open Database"}, "values": {"plasma_frequency_eV": 4.85, "rms_fermi_velocity_1e5_m_per_s": 5.06, "resistivity_times_mean_free_path_1e-16_ohm_m2": 11.1, "lowest_plasma_frequency_eV": 4.13, "highest_plasma_frequency_eV": 6.03, "resistivity_times_mean_free_path_along_best_axis_1e-16_ohm_m2": 7.29, "resistivity_times_mean_free_path_along_worst_axis_1e-16_ohm_m2": 15.1}, "ground_state": {"method": "r²SCAN", "program": "dft", "energy_above_hull_meV_per_atom": 0, "magnetic_order": "none"}, "notes_on_the_results": {"notes": ["The plasma frequency is 4.13 eV in the ab plane and 6.03 along c, with a root mean square of 4.85.", "The resistivity times λ is 15.1 × 10⁻¹⁶ Ω m² in the ab plane and 7.29 along c, with a harmonic mean of 11.1."]}, "run_times": {"this_property": ["r²SCAN single point with band energies, 2 runs (6 atoms, 576 k-points): 7 s (bands at 72 k-points) and 10 s (bands at 152 k-points) on 4 vCPUs (AMD EPYC).", "r²SCAN single point with band energies, 5 runs (6 atoms, 576 k-points): from 5 s (bands at 363 k-points) to 19 s (bands at 976 k-points) on 16 vCPUs, summing to 52 s.", "BoltzTraP2, band interpolation and Boltzmann transport, 4 runs (6 atoms, 5 bands): from 5 s (72 irreducible k-points) to 13 s (976 irreducible k-points) on 4 vCPUs (Intel Xeon), summing to 32 s.", "Together these used 17 vCPU-minutes."]}}